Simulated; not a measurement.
{"formula": "NH4VBP2O8(OH)", "space_group": "P2_1/c", "property": "band gap and magnetic moments under pressure", "method": {"name": "r²SCAN+U (U = 1 eV on V), from cells of slightly less and more volume with the shape and atoms relaxed, at 0 K", "program": "dft", "known_error": "In our tests of r²SCAN on nine mostly stiff crystals without moments, the gap's dE/d ln V was on average 1.0 eV from the measured one and its dE/dP 7 meV per GPa, though a soft crystal's error per GPa can be many times that, and those tests say nothing of a magnet's slopes."}, "notes": ["The remaining notes are on the crystal's structure and ground state.", "In our tests on oxides, the gap in r²SCAN with a U missed measured ones by 0.5 eV on average, and was about as often too wide as too narrow.", "r²SCAN+U can choose the wrong magnetic order, or give one to a crystal that really has none."], "caution": "Some of these results are doubtful; see the notes after them.", "values": {"gap_slope_with_pressure_meV_per_GPa": 5.6, "gap_slope_with_log_volume_eV": -0.21, "least_direct_gap_slope_with_log_volume_eV": -0.22, "log_moment_slope_with_log_volume": -0.02, "hydrostatic_bulk_modulus_GPa": 37.0}, "structure": {"cell": {"a": 9.457, "b": 8.256, "c": 9.772, "beta": 103.71}, "sites": [["N", "4e", 0.1704, 0.0929, 0.0665], ["H", "4e", 0.1024, 0.1858, 0.0232], ["H", "4e", 0.1361, 0.0459, 0.1516], ["H", "4e", 0.1699, 0.0038, -0.0073], ["H", "4e", 0.2733, 0.1363, 0.1049], ["H", "4e", 0.3922, 0.09, 0.4999], ["V", "4e", 0.2126, 0.6527, 0.9333], ["B", "4e", 0.3317, 0.065, 0.6902], ["P", "4e", 0.0768, 0.5614, 0.2043], ["P", "4e", 0.4219, 0.7446, 0.7204], ["O", "4e", 0.0735, 0.5114, 0.8039], ["O", "4e", 0.084, 0.6672, 0.0786], ["O", "4e", 0.1164, 0.6515, 0.3462], ["O", "4e", 0.1865, 0.0833, 0.7155], ["O", "4e", 0.3113, 0.05, 0.5345], ["O", "4e", 0.3475, 0.6297, 0.801], ["O", "4e", 0.3706, 0.7263, 0.5614], ["O", "4e", 0.4081, 0.5758, 0.2639], ["O", "4e", 0.4098, 0.2146, 0.7369]], "relaxed_in": "r²SCAN+U (U = 1 eV on V)", "starting_structure": "a measured one from the Crystallography Open Database"}, "ground_state": {"method": "r²SCAN+U", "program": "dft", "energy_above_hull_meV_per_atom": 0, "band_gap_eV": 1.75, "magnetic_order": "antiferromagnetic", "kind_of_order_is_decided_in_this_method": false}, "notes_on_the_results": {"notes": ["With 2% less and more volume (steps of 0.02 in ln V), and the shape and atoms relaxed, in the same magnetic order, the pressure changes by +0.74 and −0.74 GPa, which is a bulk modulus of 37.0 GPa. Each 1% of volume changes a by 0.29%, b by 0.54% and c by 0.30%, and the angles too.", "The r²SCAN+U gap changes by +5 meV when squeezed and by −3 meV when stretched, so dE/d ln V is −0.21 eV and dE/dP is 5.6 meV per GPa.", "The gap stays direct, so the least direct gap has nearly the same slope.", "The integral of the spin density's size, which is 0.11 μB per atom, changes by +0.07% when squeezed and by −0.01% when stretched, so d ln m/d ln V is −0.02.", "A slope of under 1 eV in the volume is within the method's error, so even its sign is unsure.", "The remaining notes are on the crystal's structure and ground state.", "The magnetic order is undecided, since the lowest states are too close to rank with confidence.", "The gap depends on the order: in r²SCAN+U and on the same k-points, another state, with a net moment of 1.0 μB per formula unit, has a gap that is 0.10 eV narrower."]}, "run_times": {"this_property": ["r²SCAN+U relaxation in a fixed cell, 9 runs (76 atoms, 60 k-points, spin-polarised): from 2.6 min (5 steps) to 12 min (7 steps) on 16 vCPUs, summing to 69 min.", "r²SCAN+U single point with band energies, 3 runs (76 atoms, 60 k-points, spin-polarised): from 82 s (bands at 30 k-points) to 3.1 min (bands at 29 k-points) on 16 vCPUs (Intel Xeon), summing to 6.0 min.", "Together these used 20 vCPU-hours."]}}